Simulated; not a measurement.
{"formula": "ZrCu2Ga3", "space_group": "Cmmm", "property": "relaxed structure and formation energy", "method": {"name": "r²SCAN", "program": "dft", "known_error": "On alloys and other crystals with few anions or none in our tests, it missed measured formation enthalpies by 0.05 eV per atom and volumes by 1.5% on average. Its competing phases and elements may have used any of our builds. Put on one zero, their energies agreed within 0.13 meV per atom in nine of ten, but about one magnetic run in fifty ended in another state."}, "notes": ["A learned potential took the relaxation's first steps, and DFT finished it. No distortion of lower symmetry was looked for, except any that an order of spins or orbitals brings, so the crystal may be unstable against one.", "The hull is built from a list of measured and predicted phases of these elements, in the same method. Most of those were relaxed by a learned potential and then loosely by DFT, which in a few left the potential's cell as it was.", "In our tests the cohesive energies of 22 transition metals missed by 0.4 eV per atom on average, and a compound carries its elements' errors in proportion.", "The states at the Fermi level are averaged over about 0.1 eV.", "A label such as Ga1 counts that element's sites, in the structure's order.", "The formation energy is relative to ω-Zr (lower in r²SCAN than its usual form), fcc Cu and α-Ga.", "Our list of phases has no other structure of this formula, so none was compared."], "values": {"formation_energy_eV_per_atom": -0.292, "energy_above_hull_meV_per_atom": 99, "cohesive_energy_eV_per_atom": 3.96, "band_gap_eV": 0.0, "states_at_fermi_level_per_eV_per_atom": 0.32, "unenhanced_sommerfeld_coefficient_mJ_per_K2_per_mol_of_atoms": 0.76, "density_g_per_cm3": 7.78, "volume_Å3_per_atom": 15.2, "magnetic_order": "none", "dimensions_of_bonding": 3, "is_polar": false, "nearest_neighbours_Å": {"Cu–Cu": 2.48, "Cu–Ga": 2.59, "Zr–Ga": 2.77}, "neighbours": {"Zr": "8 Ga (4 at 2.77 and 4 at 2.83 Å) and 4 Cu at 2.95 Å [cuboctahedron]", "Cu": "2 Cu at 2.48 Å, 8 Ga (2 at 2.59, 4 at 2.78 and 2 at 2.95 Å) and 2 Zr at 2.95 Å [cuboctahedron]", "Ga1": "4 Zr at 2.77 Å, 4 Ga at 2.83 Å and 4 Cu at 2.95 Å [cuboctahedron]", "Ga2": "6 Cu (2 at 2.59 and 4 at 2.78 Å), 4 Ga (2 at 2.69 and 2 at 2.83 Å) and 2 Zr at 2.83 Å [cuboctahedron]"}, "shortest_distances_of_other_pairs_Å": {"Zr–Zr": 3.91}, "lowest_mixture_of_other_formulas": [{"formula": "ZrCu6Ga6", "space_group": "Immm", "share_of_atoms": 0.65, "formation_energy_eV_per_atom": -0.271, "structure_is_from": "Alexandria"}, {"formula": "Zr2CuGa3", "space_group": "Cm", "share_of_atoms": 0.2, "formation_energy_eV_per_atom": -0.595, "structure_is_from": "the Materials Project"}, {"formula": "ZrGa2", "space_group": "Imma", "share_of_atoms": 0.15, "formation_energy_eV_per_atom": -0.642, "structure_is_from": "our own calculations"}], "energy_above_that_mixture_meV_per_atom": 99}, "structure": {"cell": {"a": 3.914, "b": 11.86, "c": 3.93}, "sites": [["Zr", "2a", 0, 0, 0], ["Cu", "4i", 0, 0.3143, 0], ["Ga", "2c", 0.5, 0, 0.5], ["Ga", "4j", 0, 0.1722, 0.5]], "relaxed_in": "r²SCAN", "before_relaxation": {"source": "a calculated one from the Alexandria database", "space_group": "Cmmm", "cell": {"a": 3.947, "b": 12.058, "c": 3.955}, "sites": [["Zr", "2a", 0, 0, 0], ["Cu", "4i", 0, 0.316, 0], ["Ga", "2c", 0.5, 0, 0.5], ["Ga", "4j", 0, 0.1712, 0.5]]}}, "notes_on_the_results": {"notes": ["The ZrGa₂ in the mixture lies 26 meV per atom below a measured form, which is in space group Cmmm (COD 1522709).", "No lower state came from starting with parallel or opposed spins."]}, "run_times": {"relaxation_and_ground_state": ["The learned potential PET-MAD, first guess at the structure, which DFT may not use (6 atoms): 16 s on 4 vCPUs (Intel Xeon).", "r²SCAN single point, 11 runs: from 7 s (6 atoms, 324 k-points, light settings) to 25 s (12 atoms, 200 k-points, spin-polarised, light settings) on 4 vCPUs (Intel Xeon), summing to 2.3 min.", "r²SCAN single point, 2 runs (12 atoms, spin-polarised, light settings): 12 s (200 k-points) and 13 s (270 k-points) on 16 vCPUs.", "r²SCAN relaxation (6 atoms, 400 k-points, 5 steps): 24 s on 4 vCPUs (Intel Xeon).", "r²SCAN relaxation (6 atoms, 972 k-points, 4 steps): 9 s on 16 vCPUs (AMD EPYC).", "r²SCAN single point with band energies (6 atoms, 480 k-points, bands at 375 k-points): 9 s on 16 vCPUs (AMD EPYC).", "Together these used 23 vCPU-minutes."]}}